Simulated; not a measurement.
{"material": "amorphous Si₉₄B₆ oxynitride with 35% N", "nominal_atomic_percent": {"B": 2.24, "N": 21.92, "O": 40.72, "Si": 35.12}, "how_its_cells_were_made": "The learned potential PET-MAD-S 1.6 cooled 6 melts of about 101 atoms (starting temperature 4200 to 4500 K) at 110 to 120 K/ps, with its pressure corrected to DFT's, to 45% of their starting temperature, and then to 300 K in a few ps. VASP, in r²SCAN+rVV10 without spin, then relaxed each glass's atoms and volume at 0 K. Springs kept the hot anions from pairing. So fast a quench leaves more disorder than a real glass has, and the composition may really crystallise or unmix.", "caution": "Some of these results are doubtful; see the notes after them.", "cells": 6, "density": {"method": "The volume that VASP's r²SCAN+rVV10 gave after the learned potential's quench.", "known_error": "It was 4% from the measured density (root mean square) in 45 oxide glasses and dense films.", "caution": "Some of these results are doubtful; see the notes after them.", "g_per_cm3": 2.48, "notes_on_the_results": {"caution": ["In cell 3, 10% of the volume lies over 2.2 Å from any atom, where another cell of this glass has 1%. Such holes can put the density, the conductivity and the dielectric constants far under a dense film's."]}}, "thermal_conductivity": {"method": "Calculated by the harmonic theory of Allen and Feldman, in r²SCAN+rVV10 without spin, by our plane-wave PAW DFT code. That relaxed each cell's atoms again at its volume, to 0.003 eV/Å, and found its force constants by perturbation theory, at 500 eV and Γ. They were interpolated to 4×4×4 wavevectors, with the long-ranged forces of the Born charges. A mode's diffusivity sums its couplings to the others by the heat flux, and we gave that sum's delta function a Gaussian's standard deviation of 1.6 to 1.7 meV, which is four spacings of the lower half of the modes. The modes have Bose–Einstein statistics, and the structure is frozen at every temperature. Anharmonicity, the long free paths of sound waves, any electrons' heat and a film's interfaces are left out.", "known_error": "It usually reads low, and it failed its check on films. For about 55 bulk oxide glasses at room temperature, it gave a median 0.8 of the measured value, and 0.65 to 1.1 for eight in ten. About a quarter of those were measured as diffusivities, which we multiplied by our own heat capacities. For 19 oxide and nitride films the median was 0.8 too, but that range was 0.5 to 1.6, and it predicted the changes between one laboratory's films no better than assuming none. In–Zn and In–Ga–Zn oxides read 0.45 to 0.75, and no oxide of Hf or Zr could be checked. Other temperatures are nearly unchecked, and the cold values can be much lower still, as Si₃N₄'s was at 100 K.", "numerical_tests": "In tests on three to fourteen oxide cells each, other k-points, a higher cutoff or HSE06 moved the value at 300 K by under 2%. Twice the atoms moved Al₂O₃'s by 2%, and SiO₂'s by −1 ± 8%. VASP's force constants, with our own sum, agreed within 3% in two cells.", "at_300_k_w_per_m_k": 0.975, "its_standard_error_over_the_cells": 0.03, "by_cell_at_300_k_w_per_m_k": {"1": 1.05, "2": 0.959, "3": 0.815, "4": 1.02, "5": 0.99, "6": 1.02}, "thermal_diffusivity_at_300_k_mm2_per_s": 0.545, "by_temperature_w_per_m_k": {"100 K": 0.417, "150 K": 0.624, "200 K": 0.776, "250 K": 0.889, "300 K": 0.975, "400 K": 1.09, "500 K": 1.17, "600 K": 1.22}}, "minimum_thermal_conductivity": {"method": "Cahill and Pohl's formula, for comparison, with the speeds of sound from Voigt's averages of VASP's r²SCAN+rVV10 elastic constants. For those a learned potential proposed how the ions follow a strain.", "known_error": "For about 75 oxides and nitrides, the value at 300 K was a median 1.0 times the measured one, and 0.7 to 1.6 for eight in ten. Such cells' Young's moduli average about a fifth under the measured ones, so the speeds are probably a tenth low.", "longitudinal_and_transverse_speeds_km_per_s": [7.46, 4.33], "at_300_k_w_per_m_k": 1.3, "at_high_temperature_w_per_m_k": 1.6}, "thermodynamics": {"method": "Our harmonic sums over the same r²SCAN+rVV10 modes of our DFT code, at constant volume.", "known_error": "They weren't checked against measurements. They leave out anharmonicity, expansion, the glass transition and the configurational entropy.", "heat_capacity_j_per_g_k": {"100 K": 0.22, "150 K": 0.372, "200 K": 0.507, "250 K": 0.623, "300 K": 0.722, "400 K": 0.873, "500 K": 0.976, "600 K": 1.05}, "vibrational_entropy_at_300_k_j_per_k_and_mole_of_atoms": 12.1, "zero_point_energy_mev_per_atom": 109.0}, "vibrations": {"method": "Our sums over the same harmonic r²SCAN+rVV10 modes and Allen–Feldman diffusivities of our DFT code, with the cells pooled. A participation ratio is 1 where all atoms share a mode's energy equally.", "known_error": "They weren't checked against measurements. In four cells of various glasses, VASP's wavenumbers agreed within about 5 cm⁻¹ (root mean square). So small a cell describes the lowest band poorly, and overstates a localised mode's participation ratio.", "columns": ["per cent of the modes", "their mean diffusivity in mm²/s", "per cent of the conductivity at 300 K", "their mean participation ratio at Γ", "per cent of the infrared intensity at Γ, by the Born charges of every cell"], "by_wavenumber_per_cm": {"0 to 100": [3.1, 1.169, 11.6, 0.38, 0.0], "100 to 200": [10.0, 0.783, 24.2, 0.47, 0.3], "200 to 300": [11.7, 0.649, 21.9, 0.47, 1.1], "300 to 400": [13.1, 0.545, 18.2, 0.48, 3.9], "400 to 500": [11.7, 0.411, 10.7, 0.46, 7.1], "500 to 600": [6.5, 0.33, 4.0, 0.4, 3.7], "600 to 700": [6.5, 0.322, 3.2, 0.34, 3.9], "700 to 800": [7.9, 0.264, 2.5, 0.31, 8.5], "800 to 900": [7.2, 0.186, 1.3, 0.25, 15.8], "900 to 1000": [6.5, 0.181, 0.8, 0.17, 20.9], "1000 to 1100": [7.3, 0.236, 0.9, 0.2, 17.2], "1100 to 1200": [5.1, 0.26, 0.5, 0.15, 9.8], "1200 to 1300": [2.0, 0.158, 0.1, 0.06, 3.3], "1300 to 1400": [0.8, 0.082, 0.0, 0.02, 2.6], "1400 to 1500": [0.1, 0.058, 0.0, 0.02, 0.5], "1500 to 1600": [0.1, 0.019, 0.0, 0.02, 0.1], "1800 to 1900": [0.1, 0.022, 0.0, 0.02, 0.2], "1900 to 2000": [0.1, 0.016, 0.0, 0.02, 0.3], "2000 to 2100": [0.1, 0.021, 0.0, 0.02, 0.7]}}, "dielectric_response": {"method": "Perturbation theory in r²SCAN+rVV10 by our DFT code, on a shifted 2×2×2 mesh, with the ions' part from the harmonic modes at Γ. One soft mode can dominate that part in a cell, so these are medians over every cell.", "known_error": "These weren't themselves checked against measurements. In 356 oxide cells both constants were a median 2% above those of a method in VASP, whose static constant erred by about 25% against measured oxides. That one was 1.6 to 1.8 times too high for five of nine films with much La or Zr, and only 0.4 to 0.6 of the four highest measured constants, those of Nb₂O₅, SrTa₂O₆, LaLuO₃ and a bismuth borate.", "electronic_dielectric_constant": 2.74, "static_dielectric_constant": 5.29, "mean_born_charges_e": {"B": 2.03, "N": -2.08, "O": -1.76, "Si": 3.2}}, "notes_on_the_results": {"caution": ["In these cells, as last relaxed in r²SCAN+rVV10 by our DFT code, boron has only two neighbours within 2 Å at 4 of 13 sites. The learned potential's fast quench often leaves such atoms, which a real glass needn't have. In r²SCAN+rVV10, cells with them typically have a harmonic mode at 1,800 to 2,100 cm⁻¹, which cells without them lack."]}, "run_times": ["r²SCAN+rVV10 relaxation, perturbation theory with a field and Allen–Feldman sums in our DFT code, 6 runs (99 to 104 atoms): 360 to 506 s each on 16 vCPUs (AMD EPYC)."]}